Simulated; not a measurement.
{"formula": "ScPtAu2", "space_group": "P4mm", "property": "electric field gradients and quadrupole couplings", "method": {"name": "r²SCAN", "program": "dft", "known_error": "These runs use's own PAW data, which differ from the ground state's."}, "notes": ["The gradients are for atoms at rest. Vzz is the tensor's principal value of largest size. A coupling is the size of eQVzz/h, for the isotope's tabulated quadrupole moment Q (Stone, IAEA, INDC(NDS)-0833, 2021). A site's number counts its element's sites in the structure's order.", "Spin–orbit coupling is left out, which can move the gradients at and beside Pt and Au. In our tests it moved some heavy elements' by next to nothing, and Bi's in Bi₂Se₃ by over half.", "We haven't compared a gradient at Pt with measurement, so the known error doesn't cover it."], "caution": "Some of these results are doubtful; see the notes after them.", "structure": {"cell": {"a": 3.527, "c": 5.649}, "sites": [["Sc", "1a", 0, 0, 0], ["Pt", "1b", 0.5, 0.5, 0.2281], ["Au", "1a", 0, 0, 0.4886], ["Au", "1b", 0.5, 0.5, 0.7304]], "relaxed_in": "r²SCAN", "starting_structure": "a calculated one from the Alexandria database"}, "values": {"sites": {"Sc": {"Vzz_1e21_V_per_m2": 1.59, "asymmetry": 0.0, "isotope": "45Sc", "quadrupole_coupling_size_MHz": 8.46, "highest_NQR_line_MHz": 1.81}, "Pt": {"Vzz_1e21_V_per_m2": -14.7, "asymmetry": 0.0}, "Au1": {"Vzz_1e21_V_per_m2": 22.1, "asymmetry": 0.0, "Vzz_axis": "along c (towards a neighbouring Sc)", "isotope": "197Au", "quadrupole_coupling_size_MHz": 292, "highest_NQR_line_MHz": 146}, "Au2": {"Vzz_1e21_V_per_m2": -22.2, "asymmetry": 0.0, "Vzz_axis": "along c (towards a neighbouring Pt)", "isotope": "197Au", "quadrupole_coupling_size_MHz": 294, "highest_NQR_line_MHz": 147}}}, "ground_state": {"method": "r²SCAN", "program": "dft", "energy_above_hull_meV_per_atom": 68, "magnetic_order": "none"}, "notes_on_the_results": {"notes": ["By Löwdin's projections in the DFT code, Au1's d orbitals hold 9.72 electrons, and dxy + dx²−y² − (dxz + dyz)/2 − dz² is +0.07, with z along the axis of Vzz; Au2's d orbitals hold 9.65 electrons, and dxy + dx²−y² − (dxz + dyz)/2 − dz² is +0.05, with z along the axis of Vzz. These counts move charge from anions to cations, so they compare only between sites with like neighbours, and to about 0.03 electron. A positive imbalance makes Vzz more positive, but uneven p orbitals, which aren't counted, often outweigh it.", "The gradient at Pt is what is left of large parts that cancel.", "The gradient at Au1 and Au2 is less sure than the known error says. Those of linear gold(I) were 11 to 38% too small, and those of square-planar gold(III) up to 1.9 mm/s off, most of all where the measured one is near zero.", "At Sc and Pt, a coarser mesh of k-points may change the gradient by up to a quarter, or by 0.04 × 10²¹ V/m² where it is small."]}, "run_times": {"this_property": ["r²SCAN single point with electric field gradients (4 atoms, 14,336 k-points): 76 s on 4 vCPUs (Intel Xeon).", "r²SCAN single point with electric field gradients on a coarser k-mesh as a check (4 atoms, 5,776 k-points): 35 s on 4 vCPUs (Intel Xeon).", "r²SCAN single point (4 atoms, 3,042 k-points): 31 s on 4 vCPUs (Intel Xeon).", "Together these used 9.5 vCPU-minutes."]}}